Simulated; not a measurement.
{"formula": "FrICl2", "space_group": "R-3m", "property": "electric field gradients and quadrupole couplings", "method": {"name": "r²SCAN+rVV10", "program": "dft", "known_error": "In our tests on 74 crystals, 83 quadrupole couplings of various elements lay typically 10% from the measured ones, and within 25% four times in five, though small ones can be far off."}, "notes": ["The gradients are for atoms at rest. Vzz is the tensor's principal value of largest size. A coupling is the size of eQVzz/h, for the isotope's tabulated quadrupole moment Q (Stone, IAEA, INDC(NDS)-0833, 2021).", "Spin–orbit coupling is left out, which can move the gradients at and beside I. In our tests it moved some heavy elements' by next to nothing, and Bi's in Bi₂Se₃ by over half.", "We haven't compared a gradient at Fr with measurement, so the known error doesn't cover it.", "The remaining notes are on the crystal's structure and ground state.", "Rough estimates, from structures that learned potentials relaxed, put some other structures of this formula higher, and DFT didn't calculate them.", "Nearly all the compounds of Fr from which the hull is built are copies of like elements' compounds, so a missing competing phase is likelier than usual.", "The gap of a halide in r²SCAN+rVV10 is typically 25 to 35% too narrow, by our tests."], "values": {"sites": {"Fr": {"Vzz_1e21_V_per_m2": 8.05, "asymmetry": 0.0}, "I": {"Vzz_1e21_V_per_m2": 176, "asymmetry": 0.0, "isotope": "127I", "quadrupole_coupling_size_MHz": 2920, "highest_NQR_line_MHz": 876}, "Cl": {"Vzz_1e21_V_per_m2": 21.9, "asymmetry": 0.0, "Vzz_axis": "along c (towards a neighbouring I)", "isotope": "35Cl", "quadrupole_coupling_size_MHz": 43.2, "highest_NQR_line_MHz": 21.6}}}, "structure": {"cell": {"a": 6.312, "c": 12.338}, "sites": [["Fr", "3a", 0, 0, 0], ["I", "3b", 0, 0, 0.5], ["Cl", "6c", 0, 0, 0.2928]], "relaxed_in": "r²SCAN+rVV10", "starting_structure": "a guess, made by putting other elements into another crystal's structure, with its cell estimated from like compounds, by learned potentials and a fit to DFT's volumes"}, "ground_state": {"method": "r²SCAN+rVV10", "program": "dft", "energy_above_hull_meV_per_atom": 0, "magnetic_order": "none"}, "notes_on_the_results": {"notes": ["By Löwdin's projections, Cl's p orbital along the axis of Vzz holds 1.57 electrons, and the two across it 1.97 each on average. These counts move charge from anions to cations, so they compare only between sites with like neighbours, and to about 0.03 electron. In our tests such counts followed large changes of a gradient, but not always those of about 10%."]}, "run_times": {"this_property": ["r²SCAN+rVV10 single point with electric field gradients (4 atoms, 7×7×7 k-mesh): 12 s on 4 vCPUs (Intel Xeon).", "r²SCAN+rVV10 single point (4 atoms, 7×7×7 k-mesh): 14 s on 4 vCPUs (Intel Xeon).", "Together these used 1.7 vCPU-minutes."]}}